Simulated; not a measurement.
{"formula": "MoPt14Zn", "space_group": "P4/mmm", "property": "relaxed structure and formation energy", "method": {"name": "r²SCAN", "program": "our DFT code", "known_error": "On alloys and other crystals with few anions or none in our tests, it missed measured formation enthalpies by 0.05 eV per atom and volumes by 1.5% on average. Its competing phases and elements may have used any of our builds. Put on one zero, their energies agreed within 0.13 meV per atom in nine of ten, but about one magnetic run in fifty ended in another state."}, "notes": ["A learned potential took the relaxation's first steps, and DFT finished it. No distortion of lower symmetry was looked for, except any that an order of spins or orbitals brings, so the crystal may be unstable against one.", "The values with spin–orbit coupling rest on a further run, with no atom moved. All the others leave it out. In our tests on six compounds, our DFT code and VASP differed by 0.01 eV per atom on average in the coupling's effect on the formation energy.", "The hull is built from a list of measured and predicted phases of these elements, in the same method. Most of those were relaxed by a learned potential and then loosely by DFT, which in a few left the potential's cell as it was.", "In our tests the cohesive energies of 22 transition metals missed by 0.4 eV per atom on average, and a compound carries its elements' errors in proportion.", "The states at the Fermi level are averaged over about 0.1 eV.", "A label such as Pt1 counts that element's sites, in the structure's order.", "The formation energy is relative to bcc Mo, fcc Pt and hcp Zn.", "Our list of phases has no other structure of this formula, so none was compared."], "structure": {"cell": {"a": 5.532, "c": 7.913}, "sites": [["Mo", "1a", 0, 0, 0], ["Pt", "1b", 0, 0, 0.5], ["Pt", "1d", 0.5, 0.5, 0.5], ["Pt", "2e", 0, 0.5, 0.5], ["Pt", "2f", 0, 0.5, 0], ["Pt", "8r", 0.2488, 0.2488, 0.2425], ["Zn", "1c", 0.5, 0.5, 0]], "relaxed_in": "r²SCAN", "before_relaxation": {"source": "a calculated one from the Alexandria database", "space_group": "P4/mmm", "cell": {"a": 5.612, "c": 7.875}, "sites": [["Mo", "1a", 0, 0, 0], ["Pt", "1b", 0, 0, 0.5], ["Pt", "1d", 0.5, 0.5, 0.5], ["Pt", "2e", 0, 0.5, 0.5], ["Pt", "2f", 0, 0.5, 0], ["Pt", "8r", 0.2487, 0.2487, 0.2436], ["Zn", "1c", 0.5, 0.5, 0]]}}, "values": {"formation_energy_eV_per_atom": -0.191, "energy_above_hull_meV_per_atom": 20, "cohesive_energy_eV_per_atom": 5.61, "band_gap_eV": 0.0, "states_at_fermi_level_per_eV_per_atom": 1.0, "unenhanced_sommerfeld_coefficient_mJ_per_K2_per_mol_of_atoms": 2.35, "density_g_per_cm3": 19.83, "volume_Å3_per_atom": 15.14, "magnetic_order": "none", "formation_energy_with_spin_orbit_eV_per_atom": -0.176, "band_gap_with_spin_orbit_eV": 0.0, "states_at_fermi_level_with_spin_orbit_per_eV_per_atom": 1.01, "dimensions_of_bonding": 3, "is_polar": false, "nearest_neighbours_Å": {"Mo–Pt": 2.73, "Pt–Pt": 2.74, "Pt–Zn": 2.75}, "neighbours": {"Mo": "12 Pt (8 at 2.73 and 4 at 2.77 Å) [cuboctahedron]", "Pt1, Pt2 and Pt3": "12 Pt at 2.77 to 2.83 Å [cuboctahedron]", "Pt4": "8 Pt at 2.74 Å, 2 Mo at 2.77 Å and 2 Zn at 2.77 Å [cuboctahedron]", "Pt5": "1 Mo at 2.73 Å, 10 Pt at 2.74 to 2.83 Å and 1 Zn at 2.75 Å [cuboctahedron]", "Zn": "12 Pt (8 at 2.75 and 4 at 2.77 Å) [cuboctahedron]"}, "shortest_distances_of_other_pairs_Å": {"Mo–Zn": 3.91}, "lowest_mixture_of_other_formulas": [{"formula": "MoPt8", "space_group": "I4/mmm", "share_of_atoms": 0.562, "formation_energy_eV_per_atom": -0.194, "structure_is_from": "Alexandria"}, {"formula": "Pt7Zn", "space_group": "Fm-3m", "share_of_atoms": 0.25, "formation_energy_eV_per_atom": -0.21, "structure_is_by_analogy": true}, {"formula": "Pt5Zn", "space_group": "Cmmm", "share_of_atoms": 0.188, "formation_energy_eV_per_atom": -0.267, "structure_is_from": "Alexandria"}], "energy_above_that_mixture_meV_per_atom": 20}, "notes_on_the_results": {"notes": ["No lower state came from starting with parallel or opposed spins."]}, "run_times": {"relaxation_and_ground_state": ["The learned potential PET-MAD, first guess at the structure, which DFT may not use (16 atoms): 14 s on 4 vCPUs (AMD EPYC).", "Our DFT code, r²SCAN single point, 12 runs (16 atoms): from 26 s (150 k-points, light settings) to 1.9 min (150 k-points, spin-polarised, light settings) on 4 vCPUs (Intel Xeon), summing to 12 min.", "Our DFT code, r²SCAN single point, 2 runs (16 atoms): 23 s (864 k-points) and 24 s (150 k-points, spin-polarised, light settings) on 16 vCPUs (Intel Xeon).", "Our DFT code, r²SCAN relaxation, 2 runs (16 atoms, 4 steps): 15 s (150 k-points) and 49 s (864 k-points) on 16 vCPUs (Intel Xeon).", "Our DFT code, r²SCAN single point with band energies (16 atoms, 245 k-points, bands at 100 k-points): 28 s on 16 vCPUs (Intel Xeon).", "Our DFT code, r²SCAN single point with density of states (16 atoms, 72 k-points, 576-point k-mesh for the density of states): 16 s on 16 vCPUs (Intel Xeon).", "Our DFT code, r²SCAN+SOC single point with density of states (16 atoms, 72 k-points, 576-point k-mesh for the density of states): 40 s on 16 vCPUs (Intel Xeon).", "Together these used 1.7 vCPU-hours."]}}